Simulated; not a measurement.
{"formula": "Y5Pd4Ga", "space_group": "P4/mmm", "property": "optical response and colour of a metal", "method": {"name": "r²SCAN", "program": "dft", "known_error": "In our tests on 21 metals, its reflectance near 633 nm missed the measured one by 4 percentage points in the median, but by 19 to 28 in copper, TiN and AuAl₂, and in an earlier test by 38 in VN."}, "notes": ["The spectrum is that of independent particles, without local fields or spin–orbit coupling. The free electrons' damping isn't calculated, but taken as 0.1 eV. The transitions between bands are smeared by 0.1 eV, and their lifetimes, which would smooth peaks and dips, are left out.", "A reflectance is a flat surface's at normal incidence, and the colour is that of its mirror reflection in daylight. They and ε are means over polarisations. The film is free-standing and has that mean ε, and the sunlight is AM1.5G. The sphere is far smaller than the wavelength, and a value for a range is a mean over photon energy.", "The lowest plasmon is taken as the first energy at which ε₁ rises through zero with an ε₂ under 2, or under 5 if that zero is sharp. The strongest peak of energy loss can lie far higher. Over 8 eV ε₁ often grazes zero, so the plasmon can be many eV wide, and another zero could have counted. Its energy hasn't been tested against measurement."], "values": {"unscreened_plasma_energy_of_free_electrons_eV": 4.83, "least_unscreened_plasma_energy_over_polarisations_eV": 3.97, "polarisation_of_plasmon_and_onset": "across c", "lowest_plasmon_eV": 11.27, "interband_onset_eV": null, "reflectance_percent": {"450 nm": 40, "550 nm": 49, "633 nm": 54, "650 nm": 55}, "permittivity_at_633_nm": {"ε1": -4.5, "ε2": 11}, "interband_ε2": {"0.5 eV": 73, "0.75 eV": 35, "1 eV": 21, "1.25 eV": 17, "1.5 eV": 15, "2 eV": 11, "3 eV": 6.6, "5 eV": 9.5}, "plasmonic_quality_−ε1/ε2_at_633_nm": 0.4, "colour_CIELAB": {"L*": 76, "a*": -1, "b*": 10, "C*": 10}, "sunlight_absorbed_by_an_opaque_piece_percent": 41, "daylight_through_a_10_nm_film_percent": 39, "width_of_hyperbolic_range_eV": 0.0, "absorption_of_a_small_sphere_in_water_um2_per_um3": {"400 to 700 nm": 27, "700 to 1350 nm": 7.2}, "mean_interband_ε2_from_800_to_2500_nm": 28}, "structure": {"cell": {"a": 3.504, "c": 17.672}, "sites": [["Y", "1a", 0, 0, 0], ["Y", "2g", 0, 0, 0.1983], ["Y", "2g", 0, 0, 0.3956], ["Pd", "2h", 0.5, 0.5, 0.0989], ["Pd", "2h", 0.5, 0.5, 0.298], ["Ga", "1d", 0.5, 0.5, 0.5]], "relaxed_in": "r²SCAN", "starting_structure": "a calculated one from the Alexandria database"}, "ground_state": {"method": "r²SCAN", "program": "dft", "energy_above_hull_meV_per_atom": 46, "magnetic_order": "none"}, "notes_on_the_results": {"notes": ["The free electrons' plasma energy is 4.83 eV (5.2 across c and 4.0 along c). The plasmon is given for light polarised across c, where the crystal conducts best. That polarisation's ε₁ first rises through zero at 2.95 eV, but with an ε₂ of 6.4 that is too damped to count as a plasmon. The lowest zero that is sharp, or has little loss, is the plasmon at 11.27 eV.", "Up to 8 eV, the mean ε₂ of the transitions between bands has a local peak of 9.5 at 4.6 eV. For light polarised across c, the ε₂ of the transitions between bands is already over 1 at 0.3 eV, the lowest energy that is looked at, so no onset is given. A clear window, in which it stays under 1 just above the plasmon, is looked for only where the plasmon lies under 5 eV.", "At 633 nm, by axis, ε is −5.6 + 13i across c and −2.4 + 8.7i along c. Depending on the polarisation, it reflects 57% across c and 47% along c, a contrast of 10 points.", "Between 0.5 and 5 eV, a small sphere of it in water absorbs with its most prominent peak at 2.80 eV, where its cross-section for each volume is 36 μm² per μm³ and ε is −1.0 + 7.0i for the polarisation that absorbs most. By 5 eV that cross-section has risen further, to 48. The sphere's plasmon needs ε₁ near −3.5 and a small ε₂.", "From 4.82 eV to 5.09 eV, ε₁ is negative for one polarisation and positive for another, and that is the widest of several such stretches. But to count as hyperbolic it has to be larger in size than ε₂ in both, and no such range is 0.05 eV wide. Within that stretch it comes nearest at 5.00 eV, where ε is 0.97 + 9.9i across c and −0.14 + 8.6i along c."]}, "run_times": {"this_property": ["r²SCAN single point with independent-particle optics (10 atoms, 288 k-points, 181 bands, k·p interpolation between the k-points): 1.7 min on 4 vCPUs (AMD EPYC)."]}}